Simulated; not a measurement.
{"formula": "Cd2SnSiP4", "space_group": "I-4", "property": "lattice thermal conductivity", "of": {"temperature_K": 300}, "method": {"name": "the phonons' Boltzmann equation with three-phonon, four-phonon and isotope scattering, and wave-like tunnelling between branches, on forces from r²SCAN", "program": "The DFT code, phono3py 4.13 and FourPhonon 1.3, with our own scripts for the force constants", "known_error": "In our test of r²SCAN near 300 K on 44 crystals that are bonded in three dimensions, it lay typically 13% above single crystals' measured values and 50% above polycrystals', and one in ten was off by a factor of 2."}, "notes": ["Sn and Si are ordered here on sites with like surroundings, over which a real sample may mix them at random. The conductivity is the ordered model's. Scattering by disorder is left out, so the disordered alloy's may be several times lower, above all where it mixes unlike masses.", "The conductivity is a mean over directions, for the perfect lattice as it is at 0 K, whether or not that survives to this temperature.", "The force constants were fitted to the forces in 178 randomly displaced supercells, with Born charges found by perturbation theory with r²SCAN.", "The strongest bonds set the cubic forces' share, which says little of a loosely held atom.", "The carriers' medians are weighted by the heat that each mode carries, and that of the free path needn't be the product of the other two. These medians follow whichever modes still carry the heat, so more scattering can raise them.", "Branches are counted from the lowest at each wavevector.", "The phonons' mesh has 1,210 wavevectors, and a listed mode's share of the heat is that of all its equivalent wavevectors together. The modes nearest Γ also stand for the longer waves that the mesh misses, so their shares, and those of the lowest frequencies, depend on the mesh.", "The grains' walls are taken to scatter every phonon. The values by axis within one grain have the bulk crystal's tunnelling.", "An element's sites are numbered in the order in which the structure lists them.", "Wavevectors q are in the reciprocal axes of the conventional cell.", "The values leave out spin–orbit coupling.", "The remaining notes are on the crystal's structure and ground state.", "The gap in r²SCAN is typically 20 to 30% too narrow, by our tests."], "structure": {"cell": {"a": 5.81, "c": 11.054}, "sites": [["Cd", "2a", 0, 0, 0], ["Cd", "2c", 0, 0.5, 0.25], ["Sn", "2b", 0, 0, 0.5], ["Si", "2d", 0, 0.5, 0.75], ["P", "8g", 0.2231, 0.2709, 0.6338]], "relaxed_in": "r²SCAN", "starting_structure": "a calculated one, made by putting other elements into a structure from the Materials Project or the Crystallography Open Database and relaxing it with the learned potential PET-OMat"}, "values": {"conductivity_W_per_m_K": 12, "conductivity_by_axis_W_per_m_K": {"a": 13, "b": 13, "c": 11}, "isotopically_pure_conductivity_W_per_m_K": 12, "conductivity_in_100_nm_grains_W_per_m_K": 3.5, "conductivity_by_axis_within_one_100_nm_grain_W_per_m_K": {"a": 3.7, "b": 3.7, "c": 3.1}, "frequency_below_which_heat_is_carried_in_100_nm_grains_cm-1": {"50%": 51, "90%": 103}, "percent_of_heat_by_the_lowest_three_branches_in_100_nm_grains": 71, "lattice_thermal_diffusivity_mm2_per_s": 7.7, "isochoric_heat_capacity_MJ_per_m3_K": 1.57, "heat_carriers": {"median_free_path_nm": 410, "median_speed_km_per_s": 2.6, "median_lifetime_ps": 120, "percent_of_heat_capacity_that_carries_half_the_heat": 0.34}, "frequency_below_which_heat_is_carried_cm-1": {"50%": 34, "90%": 62}, "percent_of_heat_by_frequency_cm-1": {"0 to 20": 17, "20 to 30": 26, "30 to 40": 18, "40 to 50": 16, "50 to 60": 13, "60 to 70": 2, "70 to 80": 3, "80 to 90": 1, "over 90": 4}, "percent_of_heat_by_branch": {"1": 34, "2": 29, "3": 28, "4": 1, "5": 3, "6": 2, "7 to 24": 4}, "modes_that_carry_the_most_heat": [{"branch": 3, "at": "q = (1/11, 0, 0)", "equivalent_wavevectors": 4, "frequency_cm-1": 26, "speed_km_per_s": 4.8, "lifetime_ps": 390, "percent_of_heat": 9.7}, {"branch": 2, "at": "q = (1/11, 0, 0)", "equivalent_wavevectors": 4, "frequency_cm-1": 17, "speed_km_per_s": 3.1, "lifetime_ps": 460, "percent_of_heat": 4.7}, {"branch": 3, "at": "q = (1/11, 0, 1/5)", "equivalent_wavevectors": 8, "frequency_cm-1": 41, "speed_km_per_s": 4.8, "lifetime_ps": 98, "percent_of_heat": 4.4}, {"branch": 1, "at": "q = (1/11, 0, 1/5)", "equivalent_wavevectors": 8, "frequency_cm-1": 18, "speed_km_per_s": 2.2, "lifetime_ps": 440, "percent_of_heat": 4.1}, {"branch": 3, "at": "q = (0, 0, 1/5)", "equivalent_wavevectors": 2, "frequency_cm-1": 28, "speed_km_per_s": 4.5, "lifetime_ps": 270, "percent_of_heat": 3.5}, {"branch": 3, "at": "q = (1/11, 1/11, 0)", "equivalent_wavevectors": 4, "frequency_cm-1": 38, "speed_km_per_s": 4.9, "lifetime_ps": 150, "percent_of_heat": 3.4}, {"branch": 2, "at": "q = (1/11, 0, 1/5)", "equivalent_wavevectors": 8, "frequency_cm-1": 26, "speed_km_per_s": 3.1, "lifetime_ps": 160, "percent_of_heat": 2.9}, {"branch": 1, "at": "q = (1/11, 0, 0)", "equivalent_wavevectors": 4, "frequency_cm-1": 15, "speed_km_per_s": 3.0, "lifetime_ps": 310, "percent_of_heat": 2.8}], "heat_capacity_weighted_anharmonic_linewidth_percent_of_frequency": 0.99, "cubic_forces_at_classical_thermal_displacements_percent_of_harmonic": 17, "four_phonon_percent_of_heat_carrying_phonons_scattering": 11, "tunnelling_percent_of_conductivity": 0}, "ground_state": {"method": "r²SCAN", "program": "dft", "energy_above_hull_meV_per_atom": 4, "magnetic_order": "none"}, "notes_on_the_results": {"notes": ["The conductivity would be 14% higher without four-phonon scattering, and unchanged in the relaxation-time approximation.", "Our own correction for the longest sound waves, which phono3py's mesh samples poorly, gives 18% of the conductivity.", "By the fitted force constants, the lowest optical mode at Γ is 64 cm⁻¹, moving the atoms mostly perpendicular to c, with 78% of its kinetic energy on Cd (48% on Cd2 and 30% on Cd1) and 14% on P; and the lowest mode of the waves that double the cell, at q = (1/2, 1/2, 0), is 53 cm⁻¹, moving the atoms mostly perpendicular to c, with 68% of its kinetic energy on Cd (54% on Cd1 and 15% on Cd2), 17% on Sn and 15% on P.", "A separate calculation of its harmonic spectrum, by frozen waves, found no imaginary mode at its own wavevectors."]}, "run_times": {"this_property": ["Drawing of randomly displaced supercells: 2 s on 4 vCPUs (AMD EPYC).", "r²SCAN single point, 100 runs: from 6 s (32 atoms, 12 k-points) to 19 s (40 atoms, 9 k-points) on 16 vCPUs, summing to 18 min.", "r²SCAN single point, 82 runs: from 10 s (24 atoms, 9 k-points) to 24 s (32 atoms, 9 k-points) on 4 vCPUs (AMD EPYC), summing to 22 min.", "r²SCAN DFPT permittivity and Born charges with their ground state (8 atoms, 75 k-points, 7×7×7 k-mesh for the density and further k-points of its own for the field's response): 35 s on 16 vCPUs (AMD EPYC).", "phono3py and FourPhonon, phonon Boltzmann transport with three-phonon scattering and randomly sampled four-phonon processes, after a fit of force constants to given forces (8 atoms, 1,210 three-phonon q-points): 2.2 min on 16 vCPUs (AMD EPYC).", "Together these used 7.0 vCPU-hours."]}}